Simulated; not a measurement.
{"formula": "Ca2AlF7", "space_group": "Pnma", "property": "lattice thermal conductivity", "of": {"temperature_K": 300}, "method": {"name": "the phonons' Boltzmann equation by relaxation times, with three-phonon and isotope scattering, and wave-like tunnelling between branches, on forces from r²SCAN", "program": "The DFT code and phono3py 4.13, with our own scripts for the force constants", "known_error": "In our tests near 300 K, some in PBEsol, crystals that were too anharmonic for this method or had imaginary modes came out at 0.3 to 4 times the measured value."}, "notes": ["An element's sites are numbered in the order in which the structure lists them.", "Wavevectors q are in the reciprocal axes of the conventional cell.", "The remaining notes are on the crystal's structure and ground state.", "The gap of a halide in r²SCAN is typically 25 to 35% too narrow, by our tests."], "caution": "Some of these results are doubtful; see the notes after them.", "structure": {"cell": {"a": 7.677, "b": 6.987, "c": 9.525}, "sites": [["Ca", "4c", 0.1161, 0.25, 0.2415], ["Ca", "4c", 0.3044, 0.25, 0.8936], ["Al", "4c", 0.3118, 0.25, 0.5564], ["F", "4c", 0.0331, 0.25, 0.0088], ["F", "4c", 0.0967, 0.25, 0.6263], ["F", "4c", 0.374, 0.25, 0.1281], ["F", "8d", 0.1294, 0.5712, 0.1853], ["F", "8d", 0.2485, 0.5736, 0.9246]], "relaxed_in": "r²SCAN", "starting_structure": "a measured one from the Crystallography Open Database"}, "values": {"conductivity_W_per_m_K": null}, "ground_state": {"method": "r²SCAN", "program": "dft", "energy_above_hull_meV_per_atom": 1, "magnetic_order": "none"}, "notes_on_the_results": {"notes": ["The conductivity isn't settled, since the fitted force constants give imaginary phonons, among them one of 9i cm⁻¹ at q = (1/4, 0, 0) (in the Brillouin zone of Pnma), with 66% of its kinetic energy on F (18% on F5 and 17% on F2) and 26% on Ca (13% on Ca1 and 13% on Ca2), which may be the fit's error or a real instability.", "With the imaginary modes simply left out, phono3py gives 2.8 W/(m K) at 300 K, as a mean over directions, with principal values from 2.6 to 2.9. That is by relaxation times and tunnelling, and without four-phonon scattering. It may be far off, and counts as no value. In our test in DFT, five real crystals with modes of up to 110i cm⁻¹ came out at 0.3 to 1.9 times their measured conductivities.", "Its harmonic spectrum, by frozen waves, leaves it unsettled whether any mode is imaginary. The lowest came out at 11i cm⁻¹ at q = (1/4, 0, 0)."]}, "run_times": {"this_property": ["Drawing of randomly displaced supercells: 3 s on 4 vCPUs (AMD EPYC).", "r²SCAN single point, 40 runs: from 9 s (120 atoms, 2 k-points) to 82 s (200 atoms, 6 k-points) on 16 vCPUs (AMD EPYC), summing to 17 min.", "r²SCAN DFPT permittivity and Born charges with their ground state (40 atoms, 24 k-points, further k-points of its own for the field's response): 28 s on 16 vCPUs (AMD EPYC).", "phono3py, harmonic phonons, after a fit of force constants to given forces (40 atoms, 125 q-points): 2.4 min on 16 vCPUs (AMD EPYC).", "phono3py, phonon Boltzmann transport by relaxation times with three-phonon scattering, after a fit of force constants to given forces (40 atoms, 125 q-points): 4.7 min on 16 vCPUs (Intel Xeon).", "Together these used 6.6 vCPU-hours."]}}